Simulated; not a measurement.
{"formula": "Ca4AsNTe", "space_group": "Cmcm", "property": "core-level shift in X-ray photoemission", "of": {"line": "N 1s", "reference": "TiN, in space group 225"}, "method": {"name": "r²SCAN without spin–orbit coupling, with a core electron taken out of one atom in a supercell of 56 atoms, and the valence electrons relaxed (ΔSCF). Our own script subtracts the reference crystal's result", "program": "VASP 6.6.1, with our DFT code and pydefect 0.10.1 for a charged supercell's images", "known_error": "In our tests on 31 lines of mostly covalent crystals with a gap and no oxygen or halogen, it missed the measured shifts by 0.3 eV on average, usually too high, and by about 0.9 in diamond, AlN and ZnS, while in ionic oxides most shifts were about 1 eV too high."}, "notes": ["The hole leaves the supercell charged. The screening part includes a correction of +0.23 eV for its periodic images, with the electrons' permittivity of 6.7 to 7.2 that our DFT code gives in r²SCAN.", "Counted from the valence band's top, as the known error's measurements of such crystals are too, a shift tells as much of that top as of the atom's charge. Counted from the Fermi level, as most spectra are, the line would lie higher by up to that top's real distance from the conduction band. The top is r²SCAN's, whose error differs between kinds of state, so a small shift between two crystals with unlike tops may be the functional's.", "If the valence band's top is mainly of the p states of Te, spin–orbit coupling would raise it, and the shift with it, by tenths of an eV.", "A positive shift is a higher binding energy than the reference's. The initial-state part is from the level's depth in the ground state, and the screening part is positive where the hole is screened less well than in the reference. Satellites, vibrations and surfaces are left out.", "The level's depth is from the crystal's own cell, and the screening part from two runs of the supercell with the same settings, with the hole and without. There the hole's atom is a species of its own, and the others may have softer PAW files.", "The reference was calculated at its measured structure.", "The remaining notes are on the crystal's structure and ground state.", "Without spin–orbit coupling, a narrow gap in r²SCAN+rVV10 of a compound of Sb, Te, Hg or Tl can be too wide as well as too narrow."], "values": {"binding_energy_from_the_valence_band_top_eV": 394.54, "binding_energy_shift_eV": -2.63, "initial_state_part_eV": -2.99, "screening_part_eV": 0.36, "counted_from": "the valence band's top", "reference_counted_from": "the Fermi level"}, "structure": {"cell": {"a": 6.635, "b": 15.467, "c": 6.642}, "sites": [["Ca", "4c", 0, 0.0831, 0.25], ["Ca", "4c", 0, 0.4031, 0.25], ["Ca", "8d", 0.25, 0.25, 0], ["As", "4c", 0, 0.8872, 0.25], ["N", "4c", 0, 0.2505, 0.25], ["Te", "4c", 0, 0.6042, 0.25]], "relaxed_in": "r²SCAN+rVV10", "starting_structure": "a calculated one from the Alexandria database"}, "ground_state": {"method": "r²SCAN+rVV10", "program": "our DFT code", "energy_above_hull_meV_per_atom": 8, "magnetic_order": "none"}, "run_times": {"this_property": ["Our DFT code, r²SCAN DFPT permittivity and Born charges with their ground state (14 atoms, 120 k-points, further k-points of its own for the field's response): 86 s on 16 vCPUs (AMD EPYC).", "pydefect, image-charge correction: 2 s on 4 vCPUs (AMD EPYC).", "Its runs, timed or not, include those on its reference."]}}